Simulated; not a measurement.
{"formula": "Ba2Zn4SnSi3", "space_group": "P-4m2", "property": "orbital make-up of the electronic states", "method": {"name": "r²SCAN, with Löwdin's projections of the states", "program": "our DFT code", "known_error": "In our tests on 61 crystals, our DFT code and VASP agreed within 0.05 eV on a centre and 1 point on a share nine times in ten, but another choice of orbitals often changes a share by 10 to 60% of itself, and typically moves a centre by 0.1 eV, or by 0.3 for an early metal's d and 0.7 for a metal's p."}, "notes": ["Our DFT code projects the states on free atoms' orbitals, made orthogonal by Löwdin's method, and our own script averages over energy, so counts and shares are approximate.", "A shell's centre is the mean energy of the middle 80% of its filled states, over all its element's atoms, and its marks are the means around their 10% and 90% points. Its count includes its share of the bonds, so a formally empty shell has one too.", "In our tests against measurement (in arXiv:1505.05245 and arXiv:2007.11150), r²SCAN put the d states of Zn and Cd 1.6 to 3.2 eV too high.", "Energies are from the Fermi level, and states are counted down to −17 eV. A shell may have gaps between its marks, so its centre is a mean and needn't be a level. Weight in a distant band can pull a mark far out, and the centre too.", "Densities of states are of both spins, and are converged to about 5%, except beside narrow peaks and in dips. Those at the Fermi level are averaged over about 0.1 eV, so beside a steep edge they take in its tail.", "The rest of the states lies in shells that aren't named, such as most elements' outer s, or in no orbital, as between the atoms. Most metals' empty p shells aren't projected on, so their neighbours' counts and shares take in part of that weight.", "The empty d shell of Ba is projected on for the shares, and not for the counts.", "The d shell of Ba is wide enough to take in part of the neighbours' states, so its weight at the Fermi level can be too high.", "These states are calculated without spin–orbit coupling, which would split Ba 5p and Sn 5p."], "values": {"filled_shells": {"Ba 5p": {"electrons_per_atom": 6.0, "centre_eV": -13.59, "lower_mark_eV": -13.8, "upper_mark_eV": -12.4}, "Zn 3d": {"electrons_per_atom": 10.0, "centre_eV": -7.65, "lower_mark_eV": -8.0, "upper_mark_eV": -7.3}, "Sn 5s": {"electrons_per_atom": 1.7, "centre_eV": -7.44, "lower_mark_eV": -10.1, "upper_mark_eV": -2.8}, "Sn 5p": {"electrons_per_atom": 3.4, "centre_eV": -3.11, "lower_mark_eV": -8.0, "upper_mark_eV": -0.8}, "Si 3p": {"electrons_per_atom": 3.9, "centre_eV": -2.59, "lower_mark_eV": -6.4, "upper_mark_eV": -0.8}}, "states_at_the_fermi_level_per_eV_per_atom": 0.15, "mean_states_per_eV_per_atom_in_ranges_from_the_fermi_level": {"−1.5 to 0 eV": 0.36, "−0.3 to 0 eV": 0.13, "0 to 0.3 eV": 0.23, "0 to 1.5 eV": 0.27}, "shares_at_the_fermi_level_percent": {"Si 3p": 43, "Sn 5p": 20, "Ba 5d": 13, "Sn 5s": 3, "Zn 3d": 2, "the rest": 20}, "states_at_the_fermi_level_per_eV_per_atom_of_its_element": {"Ba 5d": 0.096, "Zn 3d": 0.007, "Sn 5s": 0.041, "Sn 5p": 0.3, "Si 3p": 0.22}}, "structure": {"cell": {"a": 4.503, "c": 10.714}, "sites": [["Ba", "2g", 0, 0.5, 0.238], ["Zn", "1a", 0, 0, 0], ["Zn", "1b", 0.5, 0.5, 0], ["Zn", "2g", 0, 0.5, 0.6426], ["Sn", "1c", 0.5, 0.5, 0.5], ["Si", "1d", 0, 0, 0.5], ["Si", "2g", 0, 0.5, 0.8758]], "relaxed_in": "r²SCAN", "starting_structure": "a calculated one from the Alexandria database"}, "ground_state": {"method": "r²SCAN", "program": "our DFT code", "energy_above_hull_meV_per_atom": 45, "magnetic_order": "none"}, "notes_on_the_results": {"notes": ["Within 1.5 eV of the Fermi level the density of states, per eV and atom and averaged over about 0.1 eV, is highest (0.59) at the upper end of that range. Within 1.5 eV of the Fermi level it is lowest (0.095) at +0.55 eV."]}, "run_times": {"this_property": ["Our DFT code, r²SCAN single point with density of states, 2 runs (10 atoms, 256 k-points, 1,350-point k-mesh for the density of states): 28 to 29 s each on 16 vCPUs (AMD EPYC).", "Of these, the runs added for the analysis of the shells (methods run: r²SCAN) used 7.7 vCPU-minutes.", "Of these, the runs added for the analysis of the Fermi level (methods run: r²SCAN) used 7.5 vCPU-minutes.", "A calculation may also rest on runs that weren't added for it."]}}